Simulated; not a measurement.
{"step": "P2* → 2 P*", "face": "C54-TiSi₂(111)", "about": "Part of a survey of atoms and small clusters of C, B, Si and P, some with N or O, which a precursor or co-reactant might leave in the thermal atomic layer deposition of TiSi2 on itself. The slab was cut from the crystal at rev-vdW-DF2's lattice (a = 4.805, b = 8.267, c = 8.541 Å), and is 6.9 Å thick, with its lowest 42% of atoms held and Si outermost. In rev-vdW-DF2 it had the lowest surface energy of 26 endings of 9 low-index faces that aren't polar, each in its smallest cell, at chemical potentials midway between those of the film's equilibria with its two neighbouring solids. In rev-vdW-DF2's tests of this slab with Cl, CO and an adatom, a finer k-mesh than the energies' moved an energy of adsorption by up to 0.01 eV (1.1%), a wider cell (where the site was the same) by 0.006 eV (0.5%), and more held layers by 0.04 eV (3.5%), where the percentages are of those energies' mean size. The film is taken to be this form of the crystal, though it may grow in another, or be amorphous.", "method": "Plane-wave PAW DFT in our DFT code. rev-vdW-DF2 made the structures and vibrations, from starts that learned potentials proposed, and r²SCAN+rVV10, optB88-vdW and RPBE are single points on those structures. optB88-vdW is close kin to rev-vdW-DF2, so their agreement shows little, and RPBE has no dispersion, so it binds large fragments too weakly. A star marks what is adsorbed. Each fragment is alone in its cell on a clean face, where a film that grows is crowded and rough. Energies are electronic, with no zero-point energy unless they say so. The slab is Ti24Si48, with its lowest 30 atoms held, in a cell of 1.36 nm² by 22.5 Å, with a dipole correction. Its k-mesh is 2×2 shifted for structures and 3×3 for energies, which are extrapolated from a Gaussian smearing of 0.2 eV. Each energy had a search for lower electronic states. rev-vdW-DF2's also tested for a magnet, and the other methods have spin only where it found one. Wavenumbers are with the slab held still, so by the reduced mass the stretch of a bond to one of its atoms is too low, by up to about half where that atom is much the lighter. Reactants and products are each at their lowest found, and apart, from runs that aren't among those timed here. Atoms count as bonded within 1.22 times the sum of their covalent radii plus 0.1 Å, and hollows of different stacking aren't told apart.", "search": "The learned potential PET-MAD began 18 scans and 40 guesses with the bonds half made, and refined the lowest, which it also tried at 24 other places. Another learned potential climbed from 32 copies of the lowest tops. DFT tried 4 of the lowest paths, and a lower one may exist. Moves between sites and conformers are taken to be faster than the step. One calculator jumped between all these structures, which is the likely cause of any warning on its trajectory's energy.", "known_errors": ["Against 15 barriers of small molecules on Ru, Rh, Ir and NiAl, derived from measurements (three are those of functionals that match molecular beams, one of them RPBE), the mean absolute error was 0.41 eV (46% of the mean size) in rev-vdW-DF2, 0.50 (55%) in r²SCAN+rVV10, 0.35 (39%) in optB88-vdW and 0.16 (18%) in RPBE. On average rev-vdW-DF2 put the 7 from the gas 0.56 eV (77%) too low, the 5 splittings on the surface 0.29 eV (31%) too low and the 3 recombinations 0.28 eV (22%) too high. In rev-vdW-DF2, 29 differences between them of over 0.2 eV (0.87 on average) were 58% off, and 86% had the right sign. So rev-vdW-DF2 missed our pass mark (0.2 eV and 25%, with differences under 50% off and 85% right in sign). RPBE met it. Trends between faces are barely tested. No measured case had a halogen, a precursor or a large ligand, or was on Mo or a silicide.", "No measured case had B, Si, P, a bare cluster or a C–C scission, and the error in an energy of formation grows with each atom.", "A random 162 steps were searched again on PET-MAD alone, about three times as hard and from another seed. In rev-vdW-DF2 its top was over 0.1 eV lower (about 14% of a typical barrier) in 24, and that much higher in 11. Only 10 of the lower ones were converged saddles that lead to the products, and those were at most 0.5 eV lower.", "As a test of the program alone, VASP made r²SCAN+rVV10 single points on the same structures for 1099 steps of smaller fragments without spin. Its barriers differed from our DFT code's by a mean 0.004 eV (0.6% of their mean size), and by at most 0.03."], "outcome": "The top is a saddle that was converged on DFT's forces, with a negative curvature along its mode. DFT relaxations from its two sides gave the structures before and after it. Those could stop at 0.05 eV/Å, so either may be a shelf and no true minimum.", "top_above_the_reactants_eV": {"rev-vdW-DF2": 0.39, "r²SCAN+rVV10": 0.37, "optB88-vdW": 0.29, "RPBE": 0.39, "range": "0.10 eV, 28% of their mean size (0.10 eV without RPBE)"}, "reaction_energy_eV": {"rev-vdW-DF2": -0.16, "r²SCAN+rVV10": -0.24, "optB88-vdW": -0.17, "RPBE": -0.2, "range": "0.08 eV, 42% of their mean size (0.08 eV without RPBE)", "signs": "agree"}, "rates": {"about": "By transition-state theory, at kT/h over the highest in free energy of the top and the two sides, with no tunnelling, diffusion or count of equivalent paths. Where two fragments meet, a constant is per site, and is to be multiplied by both coverages. The adsorbate's atoms vibrate harmonically on a rigid slab, with imaginary modes and those under 50 cm⁻¹ raised to that, which understates the entropy of what is loosely bound.", "°C": [200, 300, 400], "forward": {"rev-vdW-DF2_zero_point_change_to_the_top_eV": 0.0, "rev-vdW-DF2_prefactor_over_the_top_at_300_°C_per_s": "2.7e+12", "log10_rate_constant_per_s": {"rev-vdW-DF2": [8.3, 9.0, 9.5], "r²SCAN+rVV10": [8.5, 9.2, 9.7], "optB88-vdW": [9.3, 9.9, 10.2], "RPBE": [8.3, 9.0, 9.5], "range": [1.0, 0.9, 0.7], "range_without_RPBE": [1.0, 0.9, 0.7]}}, "backward": {"rev-vdW-DF2_zero_point_change_to_the_top_eV": -0.01, "rev-vdW-DF2_prefactor_over_the_top_at_300_°C_per_s": "3.3e+12", "log10_rate_constant_per_s": {"rev-vdW-DF2": [6.7, 7.8, 8.5], "r²SCAN+rVV10": [6.1, 7.2, 8.0], "optB88-vdW": [7.6, 8.5, 9.1], "RPBE": [6.3, 7.4, 8.2], "range": [1.5, 1.3, 1.1], "range_without_RPBE": [1.5, 1.3, 1.1]}}}, "in_rev-vdW-DF2": {"apart": {"P2*": "P to 2 Si and 2 Ti (×2)", "P*": "P to 2 Si and 2 Ti"}, "along_the_path": {"before": {"eV_against_the_top_on_the_structures_mesh": -0.39, "parting_P1–P2_Å": 2.23, "bonded": "P to 2 Si and 2 Ti (×2)"}, "top": {"eV_against_the_top_on_the_structures_mesh": 0.0, "parting_P1–P2_Å": 3.36, "bonded": "P to 1 Si and 1 Ti; P to 2 Si and 2 Ti"}, "after": {"eV_against_the_top_on_the_structures_mesh": -0.5, "parting_P1–P2_Å": 4.43, "bonded": "P to 2 Si and 2 Ti (×2)"}}, "at_the_top": {"bonds_to_the_slab_Å": {"P1–Si(s)": [2.17], "P1–Ti(s)": [2.37], "P2–Si(s)": [2.23, 2.25], "P2–Ti(s)": [2.6, 2.85]}, "bader_charge_e": -2.11, "bader_charges_e": {"P1": -0.91, "P2": -1.2}, "work_function_eV": {"clean": 4.68, "with_it": 4.92}, "d_band_centre_of_the_bonded_atoms_when_clean_eV": 1.1, "largest_move_of_a_slab_atom_Å": 0.62, "wavenumbers_cm-1": "57i 107 239 263 323 353", "structure_Å": "P1 0.00 0.00 1.31; P2 -3.28 0.49 0.79; Ti(s) 0.70 0.43 -0.91; Si(s) -0.69 -1.72 0.19; Ti(s) -2.22 1.22 -1.75; Ti(s) -5.21 0.45 -0.96; Si(s) -3.19 -1.15 -0.71; Si(s) -3.86 2.57 0.15"}}, "run_times": ["a search for a fragment's poses with the learned potential PET-MAD (74 atoms): 130 s on 16 vCPUs (Intel Xeon).", "a search for a step's saddles with the learned potential PET-MAD (74 atoms): 464 s on 16 vCPUs (Intel Xeon).", "rev-vdW-DF2 search for a saddle and its ends in our DFT code, with the learned potential PET-MAD choosing the steps, 2 runs (74 atoms): 299 to 680 s each on 16 vCPUs (AMD EPYC).", "rev-vdW-DF2 relaxation of a slab in our DFT code (72 atoms): 25 s on 16 vCPUs (AMD EPYC).", "rev-vdW-DF2 single point on a slab in our DFT code, with a search for lower electronic states, 3 runs (72 to 74 atoms): 15 to 304 s each on 16 vCPUs (AMD EPYC, Intel Xeon).", "r²SCAN+rVV10 single point on a slab in our DFT code, with a search for lower electronic states, 2 runs (72 to 74 atoms): 68 to 92 s each on 16 vCPUs (AMD EPYC).", "optB88-vdW single point on a slab in our DFT code, with a search for lower electronic states, 2 runs (72 to 74 atoms): 23 to 32 s each on 16 vCPUs (AMD EPYC).", "RPBE single point on a slab in our DFT code, with a search for lower electronic states, 2 runs (72 to 74 atoms): 31 to 53 s each on 16 vCPUs (AMD EPYC, Intel Xeon).", "searches for saddles and their ends with a learned potential, and not DFT (74 atoms): 15 s on one shared H100.", "rev-vdW-DF2 force constants of an adsorbate by finite differences in our DFT code (74 atoms): 213 s on 16 vCPUs (Intel Xeon)."]}